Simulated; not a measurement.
{"formula": "Rb3Tl3SnO8", "space_group": "R-3m", "property": "electric field gradients and quadrupole couplings", "method": {"name": "r²SCAN", "program": "dft", "known_error": "In our tests on 74 crystals, 83 quadrupole couplings of various elements lay typically 10% from the measured ones, and within 25% four times in five, though small ones can be far off."}, "notes": ["The gradients are for atoms at rest. Vzz is the tensor's principal value of largest size. A coupling is the size of eQVzz/h, for the isotope's tabulated quadrupole moment Q (Stone, IAEA, INDC(NDS)-0833, 2021). A site's number counts its element's sites in the structure's order.", "Spin–orbit coupling is left out, which can move the gradients at and beside Tl and Sn. In our tests it moved some heavy elements' by next to nothing, and Bi's in Bi₂Se₃ by over half.", "We haven't compared a gradient at Tl with measurement, so the known error doesn't cover it.", "The remaining notes are on the crystal's structure and ground state.", "The gap of an oxide of Zn, Cd, In or tetravalent Sn in r²SCAN is often half the real one."], "caution": "Some of these results are doubtful; see the notes after them.", "values": {"sites": {"Rb": {"Vzz_1e21_V_per_m2": -12.1, "asymmetry": 0.35, "Vzz_axis": "along c", "isotope": "87Rb", "quadrupole_coupling_size_MHz": 39.1, "highest_NQR_line_MHz": 20.0}, "Tl": {"Vzz_1e21_V_per_m2": 18.5, "asymmetry": 0.0}, "Sn": {"Vzz_1e21_V_per_m2": 5.32, "asymmetry": 0.0}, "O1": {"Vzz_1e21_V_per_m2": -2.93, "asymmetry": 0.0, "isotope": "17O", "quadrupole_coupling_size_MHz": 1.81, "highest_NQR_line_MHz": 0.544}, "O2": {"Vzz_1e21_V_per_m2": -4.33, "asymmetry": 0.85, "isotope": "17O", "quadrupole_coupling_size_MHz": 2.68, "highest_NQR_line_MHz": 0.726}}}, "structure": {"cell": {"a": 6.771, "c": 19.7}, "sites": [["Rb", "9d", 0.5, 0, 0.5], ["Tl", "9e", 0.5, 0, 0], ["Sn", "3a", 0, 0, 0], ["O", "6c", 0, 0, 0.2743], ["O", "18h", 0.1525, 0.8475, 0.0572]], "relaxed_in": "r²SCAN", "starting_structure": "a calculated one from the Alexandria database"}, "ground_state": {"method": "r²SCAN", "program": "dft", "energy_above_hull_meV_per_atom": 2, "magnetic_order": "none"}, "notes_on_the_results": {"notes": ["Where the asymmetry is near 1, Vzz's sign and axis say little."]}, "run_times": {"this_property": ["r²SCAN single point with electric field gradients (15 atoms, 196 k-points): 11 s on 4 vCPUs (AMD EPYC)."]}}